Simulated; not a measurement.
{"formula": "BiAsSe3", "space_group": "R3m", "property": "Seebeck coefficient against doping and temperature", "of": {"carriers": "holes"}, "method": {"name": "Boltzmann equation at a constant relaxation time, on r²SCAN's bands with spin–orbit coupling and without rVV10", "program": "The DFT code and BoltzTraP2 26.3.1", "known_error": "In our tests on 18 doped crystals with gaps under 1 eV in r²SCAN, it missed 76 measured coefficients by 24 μV/K in the median, and nine in ten by under 100. Our checks add no k-points between the lines that a note describes, so a value can occasionally be off by several times what they show, above all where many bands cross near an edge, as in a supercell."}, "notes": ["The undoped values hang on the gap, and the coefficient above all on the assumption that electrons and holes have the same relaxation time. At 300 K they hold only for a perfect crystal, since a real one's defects can outnumber so few carriers.", "Each mass is that of one parabolic band with as many holes and the same conductivity or Seebeck coefficient. Those are of the holes alone, and count the undoped crystal's own among them.", "The values without an axis are for grains of all orientations side by side.", "While one sign of carrier conducts, the coefficient depends on how the relaxation time changes with energy, and not on its length. The second set of values has scattering in proportion to the density of states, which in doped crystals missed measurements by more, nearly always falling short, and sometimes had the wrong sign.", "The highest power factor is sought among the dopings of 10¹⁷ to 10²¹ per cm³ that give the coefficient the carriers' own sign, and leave the Fermi level within 0.5 eV of the gap.", "Doping only moves the Fermi level in the static crystal's bands, which is crude at 10²¹ per cm³. Phonon drag and polarons are left out, and whether the crystal can be so doped or so heated isn't calculated.", "The remaining notes are on the crystal's structure and ground state.", "The ground state's two gaps alone don't show whether spin–orbit coupling has inverted the bands.", "Without spin–orbit coupling, the gap in r²SCAN+rVV10 of a compound of Pb, Bi or Po can be far wider than the real one, as it is in PbTe and Bi₂Te₃.", "With spin–orbit coupling a gap in r²SCAN+rVV10 is usually too narrow, unless the bands are inverted, so it needn't be nearer the real one than the gap without."], "caution": "Some of these results are doubtful; see the notes after them.", "structure": {"cell": {"a": 3.954, "c": 28.77}, "sites": [["Bi", "3a", 0, 0, 0], ["As", "3a", 0, 0, 0.2044], ["Se", "3a", 0, 0, 0.3912], ["Se", "3a", 0, 0, 0.5966], ["Se", "3a", 0, 0, 0.8237]], "relaxed_in": "r²SCAN+rVV10", "starting_structure": "a calculated one, made by putting other elements into a structure from the Materials Project or the Crystallography Open Database and relaxing it with the learned potential PET-OMat"}, "values": {"net_doping_per_cm3": [1e+18, 1e+19, 1e+20, 1e+21], "seebeck_coefficient_microvolt_per_K": {"300 K": [503, 319, 171, 47], "600 K": [null, 411, 256, 96], "900 K": [-25, 135, 300, 141]}, "seebeck_coefficient_with_scattering_by_density_of_states_microvolt_per_K": {"300 K": [362, 176, 60, 20], "600 K": [-270, 114, 143, 45], "900 K": [-191, -186, 108, 71]}, "seebeck_coefficient_by_axis_microvolt_per_K": {"a": {"300 K": [501, 316, 170, 47], "600 K": [null, 404, 255, 96], "900 K": [-65, 92, 297, 142]}, "c": {"300 K": [510, 326, 175, 48], "600 K": [307, 433, 258, 94], "900 K": [195, 312, 308, 140]}}, "conductivity_over_relaxation_time_1e18_per_ohm_m_s": {"300 K": [0.065, 0.64, 6.0, 43], "600 K": [0.19, 0.55, 5.1, 39], "900 K": [1.1, 1.1, 4.4, 36]}, "conductivity_over_relaxation_time_by_axis_1e18_per_ohm_m_s": {"a": {"300 K": [0.073, 0.71, 6.6, 47], "600 K": [0.23, 0.61, 5.6, 43], "900 K": [1.4, 1.3, 4.9, 39]}, "c": {"300 K": [0.048, 0.48, 4.6, 35], "600 K": [0.11, 0.42, 4.0, 31], "900 K": [0.52, 0.65, 3.4, 28]}}, "undoped_seebeck_coefficient_microvolt_per_K": {"300 K": null, "600 K": -52, "900 K": -42}, "undoped_seebeck_coefficient_with_scattering_by_density_of_states_microvolt_per_K": {"300 K": -486, "600 K": -279, "900 K": -190}, "undoped_seebeck_coefficient_by_axis_microvolt_per_K": {"a": {"300 K": null, "600 K": -96, "900 K": -81}, "c": {"300 K": null, "600 K": 171, "900 K": 177}}, "undoped_conductivity_over_relaxation_time_1e18_per_ohm_m_s": {"300 K": 0.0027, "600 K": 0.2, "900 K": 1.1}, "undoped_conductivity_over_relaxation_time_by_axis_1e18_per_ohm_m_s": {"a": {"300 K": null, "600 K": 0.25, "900 K": 1.4}, "c": {"300 K": 0.0016, "600 K": 0.1, "900 K": 0.51}}, "undoped_carriers_of_each_sign_per_cm3": {"300 K": 1.5e+16, "600 K": 1.3e+18, "900 K": 8.6e+18}, "fermi_level_below_the_valence_band_top_eV": {"300 K": [-0.07, -0.01, 0.07, 0.22], "600 K": [-0.2, -0.11, 0.02, 0.2], "900 K": [-0.25, -0.21, -0.05, 0.17]}, "conductivity_mass_in_electron_masses": {"300 K": [0.44, 0.44, 0.47, 0.66], "600 K": [0.53, 0.54, 0.56, 0.72], "900 K": [0.64, 0.64, 0.66, 0.79]}, "seebeck_mass_in_electron_masses": {"300 K": [1.1, 1.2, 1.6, 1.6], "600 K": [null, 1.6, 1.7, 1.7], "900 K": [1.7, 1.7, 1.8, 1.9]}, "highest_power_factor_over_relaxation_time_1e10_W_per_m_K2_s": {"300 K": 19, "600 K": null, "900 K": 71}, "doping_at_that_power_factor_per_cm3": {"300 K": 2e+20, "600 K": null, "900 K": 9e+20}, "seebeck_coefficient_at_that_power_factor_microvolt_per_K": {"300 K": 124, "600 K": null, "900 K": 151}, "gap_of_these_bands_eV": 0.32}, "ground_state": {"method": "r²SCAN+rVV10", "program": "dft", "energy_above_hull_meV_per_atom": 53, "magnetic_order": "none"}, "notes_on_the_results": {"notes": ["The undoped crystal's own electrons and holes change the coefficient by 10 μV/K or more up to 10¹⁹ per cm³ at 600 K and up to 10²⁰ at 900 K, and the second set's often at heavier doping and lower temperature too. Those values, of which some even have their sign reversed, hang on the gap, and on giving electrons and holes the same relaxation time. r²SCAN usually makes a gap too narrow. HSE06 gives these bands a gap of 0.46 eV.", "The bands have a gap of 0.32 eV, against a gap of 0.60 eV without spin–orbit coupling.", "Within 0.3 eV of their top, the valence bands have maxima at a point near k = (0, 0.03, 0.03) (one valley, in one spin–orbit branch) and at a point near k = (0, 0.09, 1.1) (6 valleys, in one spin–orbit branch, 0.09 eV lower). Here k is in the reciprocal axes of the conventional cell. Valleys with a barrier of under 15 meV between them count as one. Where the coupling parts the spins, a valley that is named for a point may lie beside it. Where two bands cross, the interpolation can make the crossing look like a valley.", "The sums count the calculated bands' states within 1.2 eV of the band edges, with BoltzTraP2's limit on the Fermi function's argument (fd._FD_XMAX) set to 60. For the second set, our script finds the mean squared velocity at each energy in bins of 0.005 meV, on up to eight randomly shifted k-meshes.", "BoltzTraP2 interpolated the bands from 1,888 k-points that symmetry leaves distinct, and misses further points near the edges by about 1 meV. The crystal's lattice planes lie up to 9.6 Å apart, so each k-point near a band edge was put on a line of 16 across the zone, at right angles to those planes. As a check, the sums were repeated with lines of half as many, and with a Fourier series that is smoother from one line to the next, each time with other random shifts. That changes the given tables of Seebeck coefficients and conductivities by 5% or less, with a coefficient's size taken as at least 86 μV/K and at most 500. Any that it changes by over 5%, or doesn't give, is null, as is an axis's coefficient wherever its conductivity is. So is any mass or power factor that rests on one, or itself changes by over 10%, or whose best doping isn't settled."]}, "run_times": {"this_property": ["r²SCAN single point (5 atoms, 100 k-points): 7 s on 4 vCPUs (Intel Xeon Platinum 8259CL).", "r²SCAN single point (5 atoms, 392 k-points): 14 s on 4 vCPUs (AMD EPYC).", "r²SCAN single point with band energies, 2 runs (5 atoms, 242 k-points): 11 s (bands at 15 k-points) and 18 s (bands at 104 k-points) on 4 vCPUs (AMD EPYC).", "r²SCAN+SOC single point with band energies, 3 runs (5 atoms, 169 k-points): from 13 s (bands at 48 k-points) to 23 s (bands at 160 k-points) on 16 vCPUs (AMD EPYC), summing to 53 s.", "r²SCAN+SOC single point with band energies (5 atoms, 169 k-points, bands at 16 k-points): 22 s on 4 vCPUs (AMD EPYC).", "r²SCAN+SOC single point with band energies, 7 runs (5 atoms, 169 k-points): from 1.9 min to 4.1 min (both of those: bands at 221 k-points) on 4 vCPUs (Intel Xeon), summing to 23 min.", "BoltzTraP2, band interpolation and Boltzmann transport, 3 runs (5 atoms, 12 bands): from 60 s to 1.7 min (both of those: 1,888 irreducible k-points) on 4 vCPUs (AMD EPYC), summing to 3.7 min.", "BoltzTraP2, band interpolation and search for valleys (5 atoms, 12 bands, 345 irreducible k-points): 25 s on 4 vCPUs (AMD EPYC).", "Together these used 2.1 vCPU-hours."]}}